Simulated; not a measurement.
{"property": "hyperfine couplings of a paramagnetic defect, as ESR and ENDOR would see them", "host": "4H-SiC", "formula": "SiC", "defect": "an interstitial Rh", "symbol": "Rh_i", "charge": 1, "spin_S": "1", "method": "Every coupling is calculated by DFT, and not measured, in the plane-wave PAW program VASP 6.6.1 (a patched build), with the tensors as in Szász, Hornos, Marsman and Gali (Phys. Rev. B 88, 075202). Each is under its method's name: the screened hybrid HSE06; DD-PBE0, an unscreened hybrid with a share of 1/ε∞ = 0.151 of exact exchange (with ε∞ from r²SCAN in our DFT code); the meta-GGA r²SCAN; or the GGA PBEsol. With less exact exchange a trapped carrier tends to spread further. The cell has 160 sites, on r²SCAN's lattice from our DFT code, with the Γ point alone, a cutoff of 400 eV and the PAW files C, Rh_sv_GW and Si_GW. The starting structure and the spin came from an earlier search over sites, shapes and spins, in r²SCAN and HSE06 in our DFT code. HSE06 relaxed it at that spin, aiming at forces under 0.05 eV/Å. Each method was then made self-consistent at that one structure and spin, from HSE06's orbitals. To show the one k-point's error, which is probably smaller in the hybrids, PBEsol was also run on a 2×2×2 Monkhorst–Pack mesh. The contact term includes VASP's perturbative term for the core's polarisation at C and Rh, which VASP finds with a GGA's potential in every method. It leaves out the frozen core's polarisation at Si. No zero-field splitting is given, since this method can't give one for spins on heavier atoms or on separate anions. The calculation is scalar-relativistic, with no spin–orbit coupling, and so has no g shift and no orbital term. It has no vibrations either. Nuclear spins, moments and abundances are from EasySpin's table, after Stone (IAEA INDC(NDS)-0658 and 0650).", "lab_check": "For transition-metal guests' own nuclei, the method missed its check against 28 measured couplings: HSE06's median error in a coupling's size was 39%, with 8 within 30%. DD-PBE0's was 39%, r²SCAN's 51% and PBEsol's 48%. Even the 16 d³ and d⁵ ions of V to Fe, which have little orbital moment, were all too small in size in HSE06, by 30 to 57%. The 5 d⁷ and d⁸ ions of Co, Ni and Cu, whose orbital term is left out, were all too large, by 15 to 216%. For nuclei other than transition-metal guests' own, the method passed its check against 73 measured couplings of 45 centres: HSE06's median error in a coupling's size was 7%, with 65 within 30%. DD-PBE0's was 7%, r²SCAN's 10% and PBEsol's 19%. HSE06's median error in 16 measured quadrupole couplings' sizes was 8%, and 58 of 71 centres had the point group of their source's model. Signs weren't checked, and many of the measured values were read from abstracts or from others' tables. Another 8 measured centres have no finished calculation.", "known_error": "In tests in HSE06 on a few centres, the largest coupling of the atom with the most spin changed by up to 7% in a cell twice as large (5 centres, in SiC, AlN, Si₃N₄ and HfO₂), by up to 3% with a higher cutoff and finer grids (9 centres), and by under 1% when relaxed further (10). In the first two of those tests, weaker couplings changed by up to 11% and 6%. All of those were at the Γ point. For five more centres in smaller cells of InGaZnO₄, In₂O₃ and ZnO, three of them at a mean-value point, the higher cutoff and finer grids changed none by over 4%. In narrower gaps the spin reaches further, and the errors are larger: for Se⁺ in Si, in PBEsol, 512 sites on a mesh changed the nearest Si's coupling by about 20%, and a weaker one by over a factor of two. Each PAW file was tested on a few small radicals or free ions, against all-electron X2C in PySCF in the same functional, with the coupling's operator by our own code. Each isotope below has VASP's error in a for the worst test with s-like spin, and for the worst with pure p or d spin, whose a comes from polarisation alone, where there was such a test. Those errors are percentages of the all-electron HSE06 value, and a positive one lies on the side away from zero. With p or d spin, much of r²SCAN's and PBEsol's difference from HSE06 in a is this error in the core's treatment, so b and the atoms' spins compare the functionals more fairly. The field gradients weren't tested in that way. Quadrupole couplings of B, Zn, Ga, Ge and In may be somewhat off. Searching 47 defects again, with three times the random moves, found a state that was over 0.1 eV lower at 5 of their 154 stable charges (3%), all in oxides.", "definitions": "Couplings are for H = S·A·I, with the state's whole spin S, and include the sign of the isotope's magnetic moment. The isotropic part a is the contact term. The axial part b is half of the dipolar principal value of largest size, so an axial tensor has a + 2b along its axis and a − b across it. At g = 2, 28.0 MHz splits a line by 1 mT. Vzz is the electric field gradient's principal value of largest size, and η is |Vxx − Vyy|/|Vzz|. In the methods other than HSE06, b and Vzz are from the principal values whose axes lie nearest to HSE06's. An atom's spin is the net spin, in electrons, of all the space that is nearer to it than to any other atom, so a vacancy's is shared among its neighbours. The parts by angular momentum are those within its PAW sphere, which misses much of a diffuse orbital and can take in some of a neighbour's. Places are in Å from the defect's middle. They and the axes are in the Cartesian frame of the primitive cell below. A small v is a vacancy.", "notes": ["Another state, with S = 0, was relaxed too, and in HSE06 lies 0.01 eV above this one, which is too close to tell which is the ground state.", "Spin lies in the d shell of Rh. Except in high-spin d⁵ and octahedral d³, the missing orbital term can change its couplings by up to a factor of three, or even their sign.", "A list of an atom's neighbours stops at twelve, so more can lie within its range of lengths."], "structure_in_HSE06": {"in_words": "One Rh lies between the sites, with 6 Si at 2.17 to 2.58 Å and 6 C at 2.18 to 2.33 Å.", "atoms_as_element_x_y_z_spin": ["Rh 0.00 0.00 0.00 1.11", "Si -0.01 -1.99 -0.87 0.04", "Si 1.72 0.99 -0.87 0.04", "Si -1.73 0.99 -0.87 0.04", "C 1.60 0.92 1.16 0.04", "C -0.01 -1.85 1.17 0.04", "C -1.61 0.92 1.16 0.04", "C 1.57 -0.91 -1.44 0.09", "C 0.00 1.82 -1.44 0.09", "C -1.58 -0.91 -1.44 0.09", "Si 1.59 -0.92 1.80 0.01", "Si 0.00 1.84 1.80 0.01", "Si -1.60 -0.92 1.80 0.01"]}, "spin_on_all_atoms_by_element": {"HSE06": {"C": 0.51, "Rh": 1.11, "Si": 0.37}, "DD-PBE0": {"C": 0.54, "Rh": 1.05, "Si": 0.4}, "r²SCAN": {"C": 0.55, "Rh": 1.04, "Si": 0.4}, "PBEsol": {"C": 0.62, "Rh": 0.91, "Si": 0.48}, "PBEsol on the mesh": {"C": 0.63, "Rh": 0.9, "Si": 0.47}}, "isotopes": {"¹⁰³Rh": {"I": "1/2", "γ/2π_MHz/T": -1.348, "natural_abundance_percent": 100.0, "tests_on_radicals": {"with pure d spin": {"all_electron_a_in_HSE06_MHz": 95.3, "VASP's_error_percent": {"HSE06": 2, "r²SCAN": 7, "PBEsol": 1}}}}, "¹³C": {"I": "1/2", "γ/2π_MHz/T": 10.708, "natural_abundance_percent": 1.07, "tests_on_radicals": {"with s-like spin": {"all_electron_a_in_HSE06_MHz": 288, "VASP's_error_percent": {"HSE06": 1, "r²SCAN": 9, "PBEsol": 5}}, "with pure p spin": {"all_electron_a_in_HSE06_MHz": 83.2, "VASP's_error_percent": {"HSE06": 5, "r²SCAN": 40, "PBEsol": 19}}, "VASP's_error_in_b_in_HSE06_percent": 3}}, "²⁹Si": {"I": "1/2", "γ/2π_MHz/T": -8.465, "natural_abundance_percent": 4.6832, "tests_on_radicals": {"with s-like spin": {"all_electron_a_in_HSE06_MHz": -416, "VASP's_error_percent": {"HSE06": 1, "r²SCAN": -5, "PBEsol": 2}}, "with pure p spin": {"all_electron_a_in_HSE06_MHz": -145, "VASP's_error_percent": {"HSE06": 3, "r²SCAN": -15, "PBEsol": 8}}, "VASP's_error_in_b_in_HSE06_percent": -1}}}, "about_the_shells": "No symmetry was imposed on the runs. The approximate point group has those of the crystal's operations that keep the nearby atoms within 0.07 Å (0.2 Å in a flexible network, if its bonds match), and the main spins and their couplings within 15%, in HSE06 or on a mesh if one was run. Spins and tensors are averaged over it, since the supercell and its k-point often have less symmetry than the defect. Where they split like nuclei by more than that, the group found is too low. A shell is the nuclei of one element that lie about as far from the defect's middle and whose principal values match within about 5% of the largest, by symmetry or by chance. Its values are their mean, and its place, neighbours and axis are those of one of them. Only the defect's own atoms, those with the most spin and the most strongly coupled are given, and none that lies nearly as close to the defect's image in the next cell. The values are for one frozen structure, whose spin can be gathered on fewer atoms than ESR finds. A real centre that hops or tunnels between like distortions shows their average, and one on another of the host's sites may differ.", "approximate_point_group": "C3v", "shells": [{"nucleus": "¹⁰³Rh", "count": 1, "role": "the defect's own and the one with the most spin in HSE06", "place_Å": "0.00 0.00 0.00", "neighbours": "6 Si at 2.17 to 2.58 Å and 6 C at 2.18 to 2.33 Å", "spin_on_each_atom": {"HSE06": 1.113, "DD-PBE0": 1.051, "r²SCAN": 1.045, "PBEsol": 0.905, "PBEsol on the mesh": 0.904}, "spin_in_its_sphere_in_HSE06": {"p": -0.004, "d": 1.119}, "isotropic_a_MHz": {"HSE06": 47.4, "DD-PBE0": 40.8, "r²SCAN": 54.3, "PBEsol": 23.9, "PBEsol on the mesh": 23.8}, "core's_part_of_a_in_HSE06_MHz": 12.1, "axial_b_MHz": {"HSE06": 0.47, "DD-PBE0": 0.43, "r²SCAN": 0.49, "PBEsol": 0.28, "PBEsol on the mesh": 0.41}, "principal_values_in_HSE06_MHz": [48.4, 47.0, 47.0], "axis_of_b_in_HSE06": "0.00 0.00 1.00"}, {"nucleus": "¹³C", "count": 3, "place_Å": "0.00 1.82 -1.44", "from_the_nearest_atom_with_the_most_spin_Å": 2.32, "neighbours": "4 Si at 1.87 to 1.99 Å and 1 Rh at 2.32 Å", "spin_on_each_atom": {"HSE06": 0.089, "DD-PBE0": 0.09, "r²SCAN": 0.091, "PBEsol": 0.093, "PBEsol on the mesh": 0.093}, "spin_in_its_sphere_in_HSE06": {"s": 0.009, "p": 0.041}, "isotropic_a_MHz": {"HSE06": 28.4, "DD-PBE0": 26.1, "r²SCAN": 29.8, "PBEsol": 20.8, "PBEsol on the mesh": 21.0}, "core's_part_of_a_in_HSE06_MHz": -3.81, "axial_b_MHz": {"HSE06": 4.7, "DD-PBE0": 4.72, "r²SCAN": 4.88, "PBEsol": 4.57, "PBEsol on the mesh": 4.6}, "principal_values_in_HSE06_MHz": [37.8, 23.9, 23.6], "axis_of_b_in_HSE06": "0.00 0.80 -0.60"}, {"nucleus": "²⁹Si", "count": 3, "place_Å": "3.11 1.80 1.75", "from_the_nearest_atom_with_the_most_spin_Å": 4.0, "neighbours": "4 C at 1.85 to 1.88 Å", "spin_on_each_atom": {"HSE06": 0.03, "DD-PBE0": 0.031, "r²SCAN": 0.033, "PBEsol": 0.031, "PBEsol on the mesh": 0.03}, "spin_in_its_sphere_in_HSE06": {"s": 0.007, "p": 0.019, "d": 0.001}, "isotropic_a_MHz": {"HSE06": -29.2, "DD-PBE0": -28.6, "r²SCAN": -31.5, "PBEsol": -26.3, "PBEsol on the mesh": -27.0}, "axial_b_MHz": {"HSE06": -3.37, "DD-PBE0": -3.41, "r²SCAN": -3.53, "PBEsol": -3.39, "PBEsol on the mesh": -3.26}, "principal_values_in_HSE06_MHz": [-35.9, -25.9, -25.8], "axis_of_b_in_HSE06": "0.84 0.49 0.23"}, {"nucleus": "¹³C", "count": 3, "place_Å": "-0.01 -1.85 1.17", "from_the_nearest_atom_with_the_most_spin_Å": 2.19, "neighbours": "4 Si at 1.85 to 2.04 Å and 1 Rh at 2.19 Å", "spin_on_each_atom": {"HSE06": 0.043, "DD-PBE0": 0.046, "r²SCAN": 0.046, "PBEsol": 0.052, "PBEsol on the mesh": 0.051}, "spin_in_its_sphere_in_HSE06": {"s": 0.005, "p": 0.017}, "isotropic_a_MHz": {"HSE06": 15.5, "DD-PBE0": 14.5, "r²SCAN": 16.8, "PBEsol": 12.3, "PBEsol on the mesh": 12.8}, "core's_part_of_a_in_HSE06_MHz": -1.46, "axial_b_MHz": {"HSE06": 2.88, "DD-PBE0": 2.93, "r²SCAN": 3.01, "PBEsol": 2.97, "PBEsol on the mesh": 2.91}, "principal_values_in_HSE06_MHz": [21.3, 12.8, 12.5], "axis_of_b_in_HSE06": "0.00 0.91 -0.42"}, {"nucleus": "²⁹Si", "count": 3, "place_Å": "-1.55 -0.89 -3.33", "from_the_nearest_atom_with_the_most_spin_Å": 3.78, "neighbours": "4 C at 1.88 to 1.89 Å", "spin_on_each_atom": {"HSE06": 0.018, "DD-PBE0": 0.02, "r²SCAN": 0.019, "PBEsol": 0.022, "PBEsol on the mesh": 0.021}, "spin_in_its_sphere_in_HSE06": {"s": 0.003, "p": 0.004, "d": 0.004}, "isotropic_a_MHz": {"HSE06": -12.0, "DD-PBE0": -12.6, "r²SCAN": -13.0, "PBEsol": -14.2, "PBEsol on the mesh": -11.6}, "axial_b_MHz": {"HSE06": -1.11, "DD-PBE0": -1.09, "r²SCAN": -1.17, "PBEsol": -0.97, "PBEsol on the mesh": -1.0}, "principal_values_in_HSE06_MHz": [-14.2, -11.0, -10.7], "axis_of_b_in_HSE06": "-0.31 -0.18 0.93"}, {"nucleus": "²⁹Si", "count": 3, "place_Å": "0.00 1.84 1.80", "from_the_nearest_atom_with_the_most_spin_Å": 2.57, "neighbours": "4 C at 1.86 to 1.95 Å and 1 Rh at 2.57 Å", "spin_on_each_atom": {"HSE06": 0.009, "DD-PBE0": 0.01, "r²SCAN": 0.009, "PBEsol": 0.012, "PBEsol on the mesh": 0.011}, "spin_in_its_sphere_in_HSE06": {"s": 0.003, "p": 0.006, "d": 0.001}, "isotropic_a_MHz": {"HSE06": -11.7, "DD-PBE0": -12.3, "r²SCAN": -12.7, "PBEsol": -13.7, "PBEsol on the mesh": -13.3}, "axial_b_MHz": {"HSE06": 0.79, "DD-PBE0": 0.79, "r²SCAN": 0.72, "PBEsol": 0.77, "PBEsol on the mesh": 0.74}, "principal_values_in_HSE06_MHz": [-13.0, -12.0, -10.1], "axis_of_b_in_HSE06": "0.00 -0.64 0.77"}, {"nucleus": "²⁹Si", "count": 3, "place_Å": "-0.01 -1.99 -0.87", "from_the_nearest_atom_with_the_most_spin_Å": 2.17, "neighbours": "4 C at 1.79 to 2.04 Å and 1 Rh at 2.17 Å", "spin_on_each_atom": {"HSE06": 0.037, "DD-PBE0": 0.041, "r²SCAN": 0.04, "PBEsol": 0.048, "PBEsol on the mesh": 0.048}, "spin_in_its_sphere_in_HSE06": {"p": 0.025, "d": -0.002}, "isotropic_a_MHz": {"HSE06": 2.35, "DD-PBE0": 1.76, "r²SCAN": -4.32, "PBEsol": 0.21, "PBEsol on the mesh": 0.17}, "axial_b_MHz": {"HSE06": 2.22, "DD-PBE0": 2.3, "r²SCAN": 2.35, "PBEsol": 2.39, "PBEsol on the mesh": 2.37}, "principal_values_in_HSE06_MHz": [6.78, 0.49, -0.22], "axis_of_b_in_HSE06": "0.00 0.98 0.19"}, {"nucleus": "¹³C", "count": 6, "place_Å": "-3.08 0.00 -3.94", "from_the_nearest_atom_with_the_most_spin_Å": 5.0, "neighbours": "4 Si at 1.88 to 1.90 Å", "spin_on_each_atom": {"HSE06": 0.005, "DD-PBE0": 0.005, "r²SCAN": 0.006, "PBEsol": 0.006, "PBEsol on the mesh": 0.008}, "spin_in_its_sphere_in_HSE06": {"s": 0.001, "p": 0.002}, "isotropic_a_MHz": {"HSE06": 3.17, "DD-PBE0": 3.45, "r²SCAN": 3.76, "PBEsol": 4.13, "PBEsol on the mesh": 3.51}, "core's_part_of_a_in_HSE06_MHz": -0.11, "axial_b_MHz": {"HSE06": 0.27, "DD-PBE0": 0.27, "r²SCAN": 0.29, "PBEsol": 0.29, "PBEsol on the mesh": 0.41}, "principal_values_in_HSE06_MHz": [3.7, 2.96, 2.85], "axis_of_b_in_HSE06": "0.58 -0.41 0.71"}], "agreement_between_methods": {"about": "Each is against HSE06. The overlap is 1 − Σ|s − s′|/Σ(|s| + |s′|) over all atoms, and is 1 where their spins are the same. The counts and the mean are over the shells above that have a principal value of 5 MHz or more in HSE06, and the mean is of the changes' sizes, in the principal value whose axis lies nearest to that of HSE06's largest.", "DD-PBE0": {"overlap_of_the_atoms'_spins": 0.97, "shells_with_the_same_sign_of_a": "7 of 7", "same_strongest_shell": true, "mean_change_in_the_largest_principal_value_percent": 6}, "r²SCAN": {"overlap_of_the_atoms'_spins": 0.97, "shells_with_the_same_sign_of_a": "6 of 7", "same_strongest_shell": true, "mean_change_in_the_largest_principal_value_percent": 21}, "PBEsol": {"overlap_of_the_atoms'_spins": 0.9, "shells_with_the_same_sign_of_a": "7 of 7", "same_strongest_shell": false, "mean_change_in_the_largest_principal_value_percent": 21}}, "host_crystal": {"space_group": "P6_3mc", "primitive_cell_Å": ["3.0779 0.0000 0.0000", "-1.5390 2.6655 0.0000", "0.0000 0.0000 10.0772"], "supercell_matrix": [[0, 4, 0], [2, -1, -1], [-5, -2, 0]], "nearest_image_Å": 12.3}, "run_times": ["a rough start in PBEsol or PBEsol+U, an HSE06 relaxation, and the couplings in HSE06 and then in the three other methods, and in PBEsol on a mesh, in VASP (161 atoms): 3,802 s on 16 vCPUs (AMD EPYC).", "a rough start in PBEsol or PBEsol+U and an HSE06 relaxation of the other state, in VASP (161 atoms): 2,440 s on 16 vCPUs (AMD EPYC)."]}